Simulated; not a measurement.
{"formula": "CsKUCl6", "space_group": "P-31c", "property": "Bader charges", "method": {"name": "r²SCAN+U (U = 1 eV on uranium), with Bader's analysis of the density", "program": "our DFT code", "known_error": "In our tests on over 100 crystals, our DFT code's and VASP's mean charges of an element differed by 0.01 e in the median, and by about 0.3 e at most, in perchlorates, where our DFT code's match a calculation with all the electrons."}, "notes": ["A Bader charge is not an oxidation state: in a salt it's usually smaller, and in an alloy it also counts how the atoms share the space.", "Our own script averages the atoms' charges, and gives any maximum of the density on a bond between two like atoms of a non-metal or metalloid to those atoms.", "The values leave out spin–orbit coupling.", "The remaining notes are on the crystal's structure and ground state.", "The ground state's moments on uranium are the spins alone, without the orbital moments that spin–orbit coupling brings. The real moments on uranium, and their order, may be quite different, or they may vanish.", "In our tests on UO₂, CeO₂ and CeF₃, the gap in r²SCAN+U was about 1 to 3 eV too narrow (against the measured gaps in Chen and Kaltsoyannis, J. Phys. Chem. C 126, 11426, 2022; Lukens et al., Chemical Science, 2023; and Itoh et al., Journal of Luminescence, 2009).", "With spin–orbit coupling a gap in r²SCAN+U is usually too narrow, so it needn't be nearer the real one than the gap without.", "r²SCAN+U can choose the wrong magnetic order, or give one to a crystal that really has none."], "caution": "The crystal's structure or ground state is in some doubt; see the notes after the results.", "values": {"mean_charges_e": {"Cs": 0.91, "K": 0.88, "U": 2.45, "Cl": -0.71}, "mean_basin_volumes_Å3": {"Cs": 40.4, "K": 22.1, "U": 19.1, "Cl": 36.7}}, "structure": {"cell": {"a": 7.737, "c": 14.043}, "sites": [["Cs", "2b", 0, 0, 0], ["K", "2c", "1/3", "2/3", 0.25], ["U", "2d", "2/3", "1/3", 0.25], ["Cl", "12i", 0.048, 0.3961, 0.641]], "relaxed_in": "r²SCAN+U (U = 1 eV on uranium)", "starting_structure": "a calculated one from the Alexandria database"}, "ground_state": {"method": "r²SCAN+U", "program": "our DFT code", "energy_above_hull_meV_per_atom": 29, "magnetic_order": "ferromagnetic", "kind_of_order_is_decided_in_this_method": false}, "notes_on_the_results": {"notes": ["The basins leave out 17% of the cell, where the density is under 0.001 electrons per bohr³.", "The remaining notes are on the crystal's structure and ground state.", "The magnetic order is undecided, since the lowest states are too close to rank with confidence. The spins lie 7.7 Å or more apart and hardly couple, so they would be paramagnetic at all but the lowest temperatures."]}, "run_times": {"this_property": ["Our DFT code, r²SCAN+U single point with Bader charges (18 atoms, 75 k-points, spin-polarised): 42 s on 16 vCPUs (Intel Xeon)."]}}